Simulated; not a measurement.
{"material": "amorphous SiO₂/largely crystalline HfO₂ with an oxide layer of 75% Sn and 25% Na", "family": "dipole layers between amorphous silica and largely crystalline hafnia", "design": {"dopant": "Na", "codopant": "Sn", "share": 75}, "added_cations_1e14_per_cm2": {"Na": 1.81, "Sn": 5.44}, "method": "Learned potentials made this structure. NEP89 quenched the two films, and PET-MAD relaxed them, and then, with every mass set to 25 u, melted the middle of the stack at 5000 K, held it at 3200 K for 4.5 ps, cooled it to 1400 K in 9 ps and then to 100 K, and relaxed it. r²SCAN at 500 eV (PAW, Γ point, dipole correction) then relaxed it for up to 12 steps, towards 0.12 eV/Å. Atoms tagged 0 stayed where the potentials put them, and those tagged 2 moved as one body. The undoped stacks' and crystalline oxides' values were calculated beforehand in the DFT code, with the same PAW files. A threshold shift is the vacuum step of a blank, which is the same stack with a layer of HfO₂, less this stack's.", "check_against_measurements": "This method missed its check: for six elements, differences between mean shifts were 0.32 V off, where 0.25 was allowed and predicting no change gives 0.44. That supports a large change's direction, and not its size. The other quantities are unchecked. No measured shift was compared for Na. No measured shift was compared for Sn.", "limits": "There is no silicon channel, gate metal or fixed charge, and the layer was put at the interface by hand. The potentials have no explicit long-range electrostatics. PET-MAD's energies favour large dipoles more than r²SCAN's do, so it probably exaggerates differences between layers. The slab's free faces can set its gap. The melt's height is fixed by an assumed volume for each oxide, which the added thickness mostly repeats.", "note": "This is one small glass. Its step scatters from glass to glass by 0.6 to 1.2 V, depending on the layer, so only the mean of many is a prediction. A state's shares are as the DFT code divides it among the atoms, and another division would give other shares.", "zero_of_the_shifts": "The blank only adds HfO₂ to HfO₂, which should shift nothing, yet its vacuum step lies 0.26 ± 0.05 V from that of the stack with no layer, for an unknown cause. So the zero of these shifts is unsure by about that much, and those from the blank were mostly more negative than the measured ones.", "threshold_shift_of_all_cells_V": {"mean": -0.454, "standard_error": 0.077, "cells": 123, "mean_from_the_stack_with_no_layer": -0.196}, "r2SCAN": {"vacuum_step_hafnia_less_silica_eV": -0.625, "slab_gap_eV": 3.181, "highest_filled_state_shares": {"Si": 0.0, "O": 0.96, "Hf": 0.04, "Sn": 0.0, "Na": 0.0}, "lowest_empty_state_shares": {"Si": 0.04, "O": 0.6, "Hf": 0.04, "Sn": 0.3, "Na": 0.02}, "threshold_shift_V": -1.396, "largest_force_left_eV_per_angstrom": 0.398, "dopants": {"Na": {"effective_coordination_number": 5.1, "oxygen_bond_angstrom": 2.472, "share_of_its_oxygens_on_Si": 0.5, "share_of_its_oxygens_on_Hf": 0.5}, "Sn": {"effective_coordination_number": 5.18, "oxygen_bond_angstrom": 2.043, "share_of_its_oxygens_on_Si": 0.32, "share_of_its_oxygens_on_Hf": 0.64}}, "Si_O_Si_bridges": 42, "oxygens_on_one_Si": 12, "O_O_bonds": 0}, "structure_from_the_learned_potentials": {"cell_angstrom": [10.5, 10.5, 29.0], "elements": "Si O O Si O O Si O O O O O O O O O O O Si Si O Si O O O O Si Si O O Si O O Si Si O Si O Si Si O O O O Si Si O O O O O O O Si Si O O O Si Si Si O O Si O O O Si O O O Si O Hf Hf O Hf O O O Hf O O Hf O O O O O O Hf Hf Hf O O O O Hf O Hf Hf O O Hf Hf O O Hf O Hf Hf O Hf O Hf O Hf O O O O O Hf O O Hf O O O Hf O O O O O O O O O O O Hf O Hf Sn O O Sn Na Na O Sn O O O Sn O Sn O O O O Sn O O", "tags": "110110010111001001101111011001000100010100000111100100100011011010001010111222122112212221121211222211121221122221121111221122121121211221221112111111111111111111111", "positions_angstrom": [[7.818, 1.615, 15.542], [3.419, 6.926, 9.781], [6.627, 9.704, 5.525], [8.619, 3.495, 11.27], [7.805, 8.818, 13.275], [6.718, 4.893, 7.719], [4.509, 2.993, 8.432], [5.867, 2.932, 9.314], [7.6, 8.615, 7.817], [1.812, 3.337, 12.959], [5.582, 7.384, 13.115], [7.629, 10.326, 9.975], [5.556, 5.339, 5.382], [1.045, 4.351, 6.043], [3.911, 9.626, 9.929], [8.348, 3.036, 8.382], [1.243, 9.675, 5.656], [7.657, 4.485, 10.368], [1.592, 4.883, 12.374], [0.204, 8.68, 6.433], [5.56, 9.937, 12.465], [8.87, 0.526, 10.799], [3.952, 1.709, 12.388], [1.42, 8.67, 10.313], [4.457, 6.346, 7.502], [8.126, 1.953, 11.032], [2.995, 8.333, 10.473], [7.862, 9.688, 6.602], [9.864, 2.401, 6.346], [1.658, 4.74, 10.709], [4.021, 10.445, 8.542], [7.293, 3.114, 5.934], [2.915, 6.08, 5.409], [1.052, 3.38, 10.004], [3.371, 5.82, 8.564], [4.822, 3.277, 6.853], [7.117, 3.914, 8.963], [10.078, 3.417, 10.638], [1.555, 5.878, 6.298], [6.446, 8.539, 12.391], [3.652, 4.265, 8.982], [3.831, 10.454, 5.421], [1.917, 5.953, 7.88], [3.85, 1.557, 8.631], [6.113, 4.17, 6.38], [2.33, 1.996, 12.205], [6.759, 8.124, 10.758], [8.053, 6.125, 14.935], [3.078, 9.099, 14.545], [1.891, 1.73, 6.274], [5.171, 9.845, 7.56], [1.909, 2.148, 10.633], [8.015, 0.734, 7.091], [0.844, 2.901, 6.779], [9.073, 9.786, 13.679], [9.223, 9.119, 5.924], [2.683, 10.059, 7.706], [0.941, 3.118, 8.392], [0.074, 9.16, 9.588], [7.719, 8.741, 9.552], [2.395, 0.167, 6.22], [8.392, 3.772, 12.815], [10.332, 9.008, 14.308], [8.362, 2.306, 6.912], [10.184, 0.237, 9.864], [4.749, 7.971, 5.503], [0.517, 7.113, 6.041], [4.431, 6.442, 5.887], [9.242, 8.278, 9.947], [0.293, 8.938, 8.04], [0.167, 5.442, 12.885], [5.069, 9.499, 5.961], [5.106, 7.232, 19.808], [6.786, 8.813, 19.368], [1.01, 2.182, 19.565], [3.749, 9.062, 21.799], [4.867, 7.313, 22.087], [6.232, 0.31, 23.56], [5.141, 5.212, 17.83], [3.748, 5.567, 21.799], [4.864, 0.312, 22.085], [6.31, 1.583, 15.002], [2.065, 6.933, 15.187], [7.53, 9.056, 23.188], [3.749, 2.064, 21.797], [5.175, 3.809, 19.978], [9.0, 5.559, 21.799], [6.276, 2.056, 21.601], [8.674, 0.306, 23.61], [7.991, 5.41, 17.588], [1.518, 5.495, 16.407], [2.282, 9.06, 23.192], [6.509, 5.528, 19.362], [3.425, 3.814, 23.611], [8.445, 3.179, 15.643], [7.566, 0.248, 19.526], [8.674, 3.805, 23.609], [4.864, 3.815, 22.085], [8.679, 7.308, 23.616], [7.527, 2.056, 23.186], [9.265, 7.022, 18.186], [10.434, 7.083, 19.814], [8.568, 8.888, 18.099], [2.279, 2.063, 23.187], [4.342, 7.462, 17.774], [0.983, 3.813, 23.561], [9.001, 9.056, 21.799], [3.856, 0.266, 17.816], [5.606, 4.316, 15.104], [10.118, 7.308, 22.091], [10.114, 3.808, 22.086], [1.03, 9.051, 21.608], [7.53, 5.557, 23.188], [10.398, 0.489, 19.859], [9.436, 0.209, 18.098], [3.431, 7.315, 23.618], [6.378, 1.86, 19.497], [2.612, 1.707, 18.478], [2.632, 6.01, 18.236], [3.66, 1.058, 15.916], [6.278, 9.054, 21.604], [6.237, 7.308, 23.561], [3.721, 7.189, 13.875], [7.598, 3.51, 19.123], [6.233, 3.811, 23.56], [2.279, 5.563, 23.191], [2.373, 3.842, 19.824], [1.026, 2.056, 21.603], [4.829, 0.58, 19.85], [3.768, 3.782, 18.43], [6.277, 5.558, 21.603], [0.414, 10.3, 16.824], [1.027, 5.557, 21.605], [0.28, 4.319, 15.444], [10.344, 3.838, 20.02], [3.425, 0.314, 23.61], [8.999, 2.055, 21.796], [2.894, 8.976, 17.356], [0.988, 7.307, 23.566], [0.984, 0.312, 23.561], [7.803, 7.057, 19.796], [1.139, 5.462, 19.599], [6.46, 7.227, 17.654], [10.115, 0.307, 22.086], [3.63, 10.253, 13.022], [5.3, 9.327, 18.044], [2.874, 5.721, 12.873], [4.797, 2.666, 15.715], [5.93, 1.443, 11.373], [1.333, 1.954, 15.941], [2.975, 3.894, 16.509], [6.422, 5.875, 16.046], [8.677, 0.544, 14.683], [4.682, 6.957, 15.772], [5.137, 2.258, 17.763], [1.245, 8.793, 15.784], [10.338, 2.224, 17.857], [8.99, 3.647, 17.639], [0.263, 7.344, 16.852], [1.794, 0.621, 12.892], [7.944, 1.269, 17.144], [9.35, 10.498, 12.234], [9.296, 4.788, 14.218], [0.035, 5.108, 17.907], [3.265, 8.404, 12.072]]}, "structure_after_r2SCAN": {"cell_angstrom": [10.5, 10.5, 29.0], "elements": "Si O O Si O O Si O O O O O O O O O O O Si Si O Si O O O O Si Si O O Si O O Si Si O Si O Si Si O O O O Si Si O O O O O O O Si Si O O O Si Si Si O O Si O O O Si O O O Si O Hf Hf O Hf O O O Hf O O Hf O O O O O O Hf Hf Hf O O O O Hf O Hf Hf O O Hf Hf O O Hf O Hf Hf O Hf O Hf O Hf O O O O O Hf O O Hf O O O Hf O O O O O O O O O O O Hf O Hf Sn O O Sn Na Na O Sn O O O Sn O Sn O O O O Sn O O", "tags": "110110010111001001101111011001000100010100000111100100100011011010001010111222122112212221121211222211121221122221121111221122121121211221221112111111111111111111111", "positions_angstrom": [[7.716, 1.327, 15.35], [3.413, 6.931, 9.766], [6.627, 9.704, 5.525], [8.649, 3.368, 11.155], [7.77, 8.66, 13.062], [6.718, 4.893, 7.719], [4.509, 2.993, 8.432], [5.856, 2.981, 9.33], [7.6, 8.615, 7.817], [1.786, 3.38, 12.825], [5.588, 7.195, 12.898], [7.608, 10.252, 9.919], [5.556, 5.339, 5.382], [1.045, 4.351, 6.043], [3.893, 9.624, 9.91], [8.348, 3.036, 8.382], [1.243, 9.675, 5.656], [7.795, 4.494, 10.312], [1.503, 4.876, 12.158], [0.204, 8.68, 6.433], [5.494, 9.84, 12.496], [8.806, 0.5, 10.719], [4.031, 1.896, 12.79], [1.4, 8.631, 10.312], [4.457, 6.346, 7.502], [8.007, 1.909, 10.845], [2.988, 8.344, 10.445], [7.862, 9.688, 6.602], [9.864, 2.401, 6.346], [1.482, 4.724, 10.518], [4.021, 10.445, 8.542], [7.293, 3.114, 5.934], [2.915, 6.08, 5.409], [1.09, 3.246, 9.985], [3.371, 5.82, 8.564], [4.822, 3.277, 6.853], [7.117, 3.914, 8.963], [10.158, 3.06, 10.712], [1.555, 5.878, 6.298], [6.37, 8.433, 12.247], [3.652, 4.265, 8.982], [3.831, 10.454, 5.421], [1.917, 5.953, 7.88], [3.85, 1.557, 8.631], [6.113, 4.17, 6.38], [2.456, 2.046, 12.234], [6.667, 8.061, 10.619], [8.044, 5.871, 14.784], [2.909, 8.721, 14.416], [1.891, 1.73, 6.274], [5.171, 9.845, 7.56], [2.148, 2.161, 10.626], [8.015, 0.734, 7.091], [0.844, 2.901, 6.779], [9.035, 9.584, 13.509], [9.223, 9.119, 5.924], [2.683, 10.059, 7.706], [0.941, 3.118, 8.392], [0.056, 9.112, 9.591], [7.701, 8.686, 9.506], [2.395, 0.167, 6.22], [8.346, 3.549, 12.706], [10.339, 8.751, 13.906], [8.362, 2.306, 6.912], [10.169, 0.19, 9.868], [4.749, 7.971, 5.503], [0.517, 7.113, 6.041], [4.431, 6.442, 5.887], [9.222, 8.227, 9.938], [0.293, 8.938, 8.04], [0.085, 5.42, 12.702], [5.069, 9.499, 5.961], [4.989, 6.674, 19.292], [6.728, 8.262, 18.873], [0.992, 1.547, 18.974], [3.653, 8.461, 21.215], [4.771, 6.712, 21.504], [6.136, -0.291, 22.976], [5.164, 4.573, 17.262], [3.652, 4.966, 21.215], [4.768, -0.289, 21.501], [6.357, 1.332, 14.508], [2.049, 6.459, 14.787], [7.434, 8.455, 22.604], [3.653, 1.463, 21.213], [5.054, 3.196, 19.398], [8.904, 4.958, 21.216], [6.18, 1.455, 21.018], [8.578, -0.295, 23.026], [7.998, 4.875, 17.312], [1.548, 4.938, 15.891], [2.186, 8.459, 22.608], [6.463, 4.98, 18.87], [3.329, 3.213, 23.028], [8.374, 2.83, 15.501], [7.518, -0.344, 19.113], [8.578, 3.204, 23.025], [4.768, 3.214, 21.501], [8.583, 6.707, 23.032], [7.431, 1.454, 22.602], [9.17, 6.52, 17.69], [10.391, 6.504, 19.258], [8.453, 8.359, 17.547], [2.183, 1.461, 22.604], [4.248, 6.971, 17.347], [0.887, 3.212, 22.977], [8.905, 8.455, 21.215], [3.899, -0.285, 17.246], [5.599, 3.977, 14.47], [10.022, 6.707, 21.507], [10.018, 3.206, 21.502], [0.934, 8.45, 21.024], [7.433, 4.956, 22.604], [10.318, -0.103, 19.313], [9.27, -0.311, 17.63], [3.335, 6.714, 23.034], [6.349, 1.286, 18.849], [2.547, 1.127, 17.806], [2.634, 5.447, 17.696], [3.776, 0.493, 15.175], [6.182, 8.453, 21.02], [6.141, 6.707, 22.978], [3.702, 6.985, 13.562], [7.505, 2.998, 18.817], [6.137, 3.21, 22.976], [2.183, 4.962, 22.607], [2.278, 3.226, 19.187], [0.93, 1.455, 21.02], [4.749, 0.035, 19.207], [3.752, 3.146, 17.845], [6.181, 4.957, 21.019], [0.335, 9.722, 16.497], [0.931, 4.955, 21.022], [0.291, 3.77, 14.946], [10.245, 3.238, 19.389], [3.329, -0.287, 23.026], [8.903, 1.454, 21.212], [2.833, 8.454, 17.066], [0.892, 6.706, 22.983], [0.887, -0.289, 22.977], [7.734, 6.555, 19.352], [1.141, 4.915, 19.039], [6.404, 6.644, 17.258], [10.019, -0.294, 21.502], [3.641, 10.174, 13.263], [5.325, 8.798, 17.439], [2.864, 5.662, 12.428], [4.634, 2.334, 14.937], [6.204, 1.584, 12.167], [0.968, 1.376, 15.288], [3.003, 3.345, 15.858], [6.323, 5.388, 15.639], [8.689, 0.158, 14.736], [4.634, 6.514, 15.381], [5.05, 1.696, 17.102], [1.126, 8.269, 15.426], [10.243, 1.629, 17.328], [9.023, 3.168, 17.479], [0.133, 6.741, 16.285], [1.921, 0.632, 12.835], [7.634, 0.894, 16.945], [9.2, 10.576, 12.218], [9.3, 4.598, 14.021], [0.085, 4.55, 17.366], [3.284, 8.41, 12.025]]}, "run_times": ["melt and quench of 2 cells with the learned potential PET-MAD, 64 runs (165 atoms): 2,116 to 9,102 s each on 4 vCPUs (AMD EPYC, Intel Xeon).", "r²SCAN relaxation, 128 runs (165 atoms): 138 to 1,027 s each on 16 vCPUs (AMD EPYC, Intel Xeon).", "HSE06 single point, 4 runs (165 atoms): 750 to 912 s each on 16 vCPUs (Intel Xeon)."]}